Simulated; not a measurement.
{"title": "Co-reactant's ligand exchange, on α-cristobalite SiO₂(101) with 4.9 single silanols per nm²: first AlEt₃ monomer binds at O–H and loses Et as C₂H₆; and in this step NH₃ replaces the grafted group's Et with NH₂, releasing C₂H₆", "sort": "co-reactant's ligand exchange", "process": "Steps of this sort occur in a co-reactant's half-cycle of atomic layer deposition. These molecules and this surface are one of many combinations that were calculated for comparison, and need not be a working process.", "equation": "O–AlEt₂* + NH₃ → O–AlEt(NH₂)* + C₂H₆", "notation": "A star marks what is bound to the surface. The atoms before a grafted atom count the surface's hydrogens that its ligands have taken, and it may be bonded to more. Et is ethyl.", "surface": "α-cristobalite SiO₂(101) with 4.9 single silanols per nm², carrying the product of O–H* + AlEt₃ → O–AlEt₂* + C₂H₆. Its Al atom is bonded to one O and one OH of the face's own", "molecules": ["AlEt₃, triethylaluminium", "NH₃, ammonia", "C₂H₆, ethane"], "series": [{"series": "on several surfaces: first AlEt₃ monomer binds at X–H and loses Et as C₂H₆; and in this step NH₃ replaces the grafted group's Et with NH₂, releasing C₂H₆", "what_changes": "the surface", "here": "α-cristobalite SiO₂(101) with 4.9 single silanols per nm²"}, {"series": "on α-cristobalite SiO₂(101) with 4.9 single silanols per nm²: first MEt₃ binds at O–H and loses Et as C₂H₆; and in this step NH₃ replaces the grafted group's Et with NH₂, releasing C₂H₆", "what_changes": "the central atom M", "here": "Al"}, {"series": "on α-cristobalite SiO₂(101) with 4.9 single silanols per nm²: first AlL₃ binds at O–H and loses L as HL; and in this step NH₃ replaces the grafted group's L with NH₂, releasing HL", "what_changes": "the ligand L", "here": "Et"}, {"series": "on α-cristobalite SiO₂(101) with 4.9 single silanols per nm²: first AlEt₃ monomer binds at O–H and loses Et as C₂H₆; and in this step HY replaces the grafted group's Et with Y, releasing C₂H₆", "what_changes": "the molecule HY", "here": "NH₃"}], "method": {"slab": "The slab was cut from the bulk crystal, with two sheets of tetrahedra. Its lowest layers are held at the bulk's places, and their cut bonds are capped with H. Its top was annealed with the learned potential PET-MAD-S 1.6, and r²SCAN+rVV10 then chose among several forms. The cell has r²SCAN+rVV10's own lattice constants. For this record DFT relaxed all but the 40 held atoms of the slab's 126 (AlSi₃₂C₄H₂₅O₆₄), in a periodic cell of 12.86 by 12.86 Å at 99° (1.63 nm²) that is 25 Å high.", "dft": "Plane-wave PAW DFT in our DFT code, with a cutoff of 540 eV (around which the plane waves fade out), the Γ point alone, Gaussian smearing of 0.01 eV and a dipole correction. Each gas is one molecule in a box, at the same cutoff. Structures were converged on r²SCAN+rVV10's own forces, to 0.03 eV/Å unless a doubt says otherwise, by our optimiser, in which a learned potential only chooses the next point. Each energy is then a single point with a search for lower electronic states, magnetic ones included. The values in HSE06-D3(BJ), rev-vdW-DF2, RPBE and ωB97M-V are such single points on r²SCAN+rVV10's structures, and not those methods' own minima or saddles. RPBE has no dispersion term, so can put a state that dispersion binds, as it does a large adsorbed molecule, far too high.", "search": "Paths were searched with the potential PET-MAD (PET-MAD-S 1.6, learned from r²SCAN without spin), with D3(BJ) added. From 6 choices of reacting atoms it relaxed 204 poses with the bonds half made, tried to climb from 19 of them to saddles, and drove the bonds from 20 other starts, and found 31 paths, repeats included. The choices were of these sorts: at the grafted Al, with the molecule's hydrogen going straight to the Et; at the grafted Al, with the molecule's proton passed on by an OH bonded to one Si; at the grafted Al, with the molecule's proton passed on by an OH bonded to one Al and one Si. A second learned potential made 141 further searches for saddles and relaxed 200 poses of the adsorbed gas. The path that is given began as the second potential's proposal. 6 of the lowest paths were then tried in DFT. The record gives one that runs downhill from the gas if there is one, and otherwise the lowest, preferring those without side reactions. Each saddle has a negative curvature in DFT, and was followed down on both sides. A lower path, or another reaction altogether, may exist. Any barrier between the gas and the path's start wasn't searched for in DFT.", "clusters": "A value “on a cluster” is the slab's in ωB97M-V, plus the named method's less ωB97M-V's on C3H20AlNO3Si2, which is cut from each structure around the reacting atoms, with H on its 8 cut bonds. A gas is its own cluster. Those runs are our DFT code's, all-electron and scalar-relativistic, with the functionals in x2c-TZVPPall with added diffuse functions, and with no counterpoise correction. CCSD(T) is on restricted Hartree–Fock orbitals, with a frozen core and frozen natural orbitals, in x2c-TZVPPall, and MP2 adds the step to x2c-QZVPPall with diffuse functions, without extrapolating. Whatever the cluster leaves out, such as most of a molecule's binding by dispersion, stays the hybrid's. As a test of the cut, the change from r²SCAN+rVV10 to ωB97M-V in the barrier differs by 0.02 eV between cluster and slab, or 3% of that value.", "zero_point_terms": "They are harmonic, from the vibrations of 15 atoms at and around the reacting bonds, with all the others held. Each is for r²SCAN+rVV10's own states, and needn't suit a method whose value is between others. None is given for a value whose free molecule isn't wholly among those atoms.", "warnings": "The optimiser's points go through the program's interface for dynamics, which can warn of a trajectory's energy whenever the search jumps to an unrelated structure. A real change of electronic state at a given structure shows against its single point, and is then listed as a doubt."}, "known_errors": ["This sort of step missed our check against measurements. Against 4 measured apparent activation energies, of silanes with silica's OH and of water with Al–CH₃, with zero-point terms added, r²SCAN+rVV10 was off by 0.27 eV on average (31% of their mean size), and too low in 2. On the same structures the error was 0.26 eV (30%) in HSE06-D3(BJ), 0.28 eV (33%) in rev-vdW-DF2, 0.48 eV (56%) in RPBE. Of 5 differences over 0.3 eV between those cases, r²SCAN+rVV10 had the right sign in 3, and was off by 0.45 eV (55%) on average. One reference was measured in supercritical CO₂, and one is our slope through two measured rates. No barrier of a metal precursor, or on a nitride, was checked. As a rough test of energies, one molecule's ligand exchanges in r²SCAN+rVV10 released this share of a whole cycle's measured heat, which includes the film's condensation: 72% for Al₂O₃.", "In 97 random steps of this kind, searched with one potential, a second search with twice the tries found a path more than 0.1 eV lower, or one with no barrier, in 16, where barriers averaged 0.9 eV. Three slower ones hadn't ended, and neither search can find a mechanism that wasn't among its routes.", "On our structures, mostly of non-metals, VASP's single points repeated 133 of r²SCAN+rVV10's barriers to 0.008 eV on average (1% of their mean size), and 159 reaction energies to 0.012 eV (1%). A finer k-mesh moved such values by under 0.01 eV on average (under 1%), and by 0.17 eV at most.", "Energies are electronic ones, extrapolated to no smearing, with no zero-point, thermal or entropy terms and no spin–orbit coupling. They hold for this slab and coverage, and the slab's size wasn't varied for this case."], "reacting_bonds": {"site_and_mechanism": "at the grafted Al, with the molecule's proton passed on by an OH bonded to one Si", "bonds_to_form": ["Al112–N127", "H128–O105", "H109–C114"], "bonds_to_break": ["N127–H128", "O105–H109", "Al112–C114"]}, "outcome": "One saddle was found on the path.", "values": [{"quantity": "barrier", "definition": "The energy of the saddle less that of the adsorbed complex. The path itself starts 0.04 eV above the latter, and no barrier between those two was calculated.", "eV": {"r²SCAN+rVV10": 0.75, "CCSD(T) on a cluster": 0.98, "HSE06-D3(BJ)": 0.87, "rev-vdW-DF2": 0.76, "RPBE": 0.97, "ωB97M-V": 0.95}, "agreement": "The slab's 4 methods with dispersion span 0.20 eV, or 27% of r²SCAN+rVV10's value.", "zero_point_term_to_add_eV": {"r²SCAN+rVV10": -0.11}}, {"quantity": "saddle's energy from the gas", "definition": "The energy of the saddle less that of the reactants apart. It's negative where the saddle lies below the gas's level.", "eV": {"r²SCAN+rVV10": -0.29, "CCSD(T) on a cluster": -0.03, "HSE06-D3(BJ)": -0.22, "rev-vdW-DF2": -0.23, "RPBE": 0.15, "ωB97M-V": -0.05}, "agreement": "The slab's 4 methods with dispersion agree on the sign, and span 0.24 eV, or 83% of r²SCAN+rVV10's value. RPBE, without dispersion, has the opposite sign to r²SCAN+rVV10.", "zero_point_term_to_add_eV": {"r²SCAN+rVV10": 0.02}}, {"quantity": "reverse barrier", "definition": "The energy of the saddle less that of the path's end.", "eV": {"r²SCAN+rVV10": 0.58, "CCSD(T) on a cluster": 0.75, "HSE06-D3(BJ)": 0.64, "rev-vdW-DF2": 0.6, "RPBE": 0.81, "ωB97M-V": 0.76}, "agreement": "The slab's 4 methods with dispersion span 0.18 eV, or 31% of r²SCAN+rVV10's value.", "zero_point_term_to_add_eV": {"r²SCAN+rVV10": -0.07}}, {"quantity": "adsorption energy", "definition": "The energy of the adsorbed complex less that of the reactants apart. It's negative where the gas binds. The value includes a change of the surface's own, in which O104–Al112 parted. Only places near the reacting sites were searched.", "eV": {"r²SCAN+rVV10": -1.04, "CCSD(T) on a cluster": -1.02, "HSE06-D3(BJ)": -1.09, "rev-vdW-DF2": -0.99, "RPBE": -0.83, "ωB97M-V": -1.0}, "agreement": "The slab's 4 methods with dispersion agree on the sign, and span 0.10 eV, or 10% of r²SCAN+rVV10's value. RPBE, without dispersion, has the same sign as r²SCAN+rVV10.", "zero_point_term_to_add_eV": {"r²SCAN+rVV10": 0.13}}, {"quantity": "reaction energy", "definition": "The energy of the products apart less that of the reactants apart. It's negative where the step releases energy. The surface after was relaxed from this path's end, and may not be in its lowest form.", "eV": {"r²SCAN+rVV10": -0.53, "CCSD(T) on a cluster": -0.48, "HSE06-D3(BJ)": -0.56, "rev-vdW-DF2": -0.58, "RPBE": -0.97, "ωB97M-V": -0.47}, "agreement": "The slab's 4 methods with dispersion agree on the sign, and span 0.11 eV, or 21% of r²SCAN+rVV10's value. RPBE, without dispersion, has the same sign as r²SCAN+rVV10."}, {"quantity": "reaction energy to the lowest product found", "definition": "The same equation's energy, to the lowest product of a separate search over sites and conformers, which a learned potential proposed and DFT relaxed. No path to that product was calculated. This case's series take this value. Its route or site, before it relaxed: at the grafted Al, with the molecule's hydrogen going straight to the Et. In it Al112 is bonded to O98, N127, C121 and O104; N127 is bonded to H130, H129 and Al112.", "eV": {"r²SCAN+rVV10": -1.33, "HSE06-D3(BJ)": -1.26, "rev-vdW-DF2": -1.3, "RPBE": -1.36, "ωB97M-V": -1.22}, "agreement": "The slab's 4 methods with dispersion agree on the sign, and span 0.11 eV, or 8% of r²SCAN+rVV10's value. RPBE, without dispersion, has the same sign as r²SCAN+rVV10."}, {"quantity": "reaction energy before anything leaves", "definition": "The energy of the path's end less that of the reactants apart.", "eV": {"r²SCAN+rVV10": -0.87, "CCSD(T) on a cluster": -0.79, "HSE06-D3(BJ)": -0.86, "rev-vdW-DF2": -0.83, "RPBE": -0.66, "ωB97M-V": -0.81}, "agreement": "The slab's 4 methods with dispersion agree on the sign, and span 0.06 eV, or 7% of r²SCAN+rVV10's value. RPBE, without dispersion, has the same sign as r²SCAN+rVV10.", "zero_point_term_to_add_eV": {"r²SCAN+rVV10": 0.09}}, {"quantity": "desorption energy of what leaves", "definition": "The energy of the products apart less that of the path's end. It includes the surface's relaxation afterwards, and no barrier to it was searched for.", "eV": {"r²SCAN+rVV10": 0.34, "CCSD(T) on a cluster": 0.31, "HSE06-D3(BJ)": 0.3, "rev-vdW-DF2": 0.25, "RPBE": -0.31, "ωB97M-V": 0.34}, "agreement": "The slab's 4 methods with dispersion agree on the sign, and span 0.09 eV, or 26% of r²SCAN+rVV10's value. RPBE, without dispersion, has the opposite sign to r²SCAN+rVV10."}], "rate_constants": {"about": "log₁₀ of rates in s⁻¹ over one saddle at one site, by harmonic transition-state theory. Each takes its method's energies, and r²SCAN+rVV10's quantum vibrations of the atoms that the zero-point terms cover, with those under 50 cm⁻¹ raised to that. The spread is that of the methods with dispersion. It isn't the whole error, since tunnelling, other paths, anharmonic motion and the other atoms' entropy are left out. None is given where a barrier is too low for the theory, or from a molecule that the method binds by under 3kT. They haven't been checked against measurements, and aren't rates of growth or etching.", "tables": [{"of": "From the gas over the saddle. It's for a free site and an ideal gas at 1 Torr, and holds while adsorbed molecules mostly desorb again. None is given where they would mostly fill the site.", "rates": [{"celsius": 200, "log10_per_second": {"r²SCAN+rVV10": null, "CCSD(T) on a cluster": 2.4, "HSE06-D3(BJ)": 4.3, "rev-vdW-DF2": 4.5, "RPBE": 0.4, "ωB97M-V": 2.5}}, {"celsius": 300, "log10_per_second": {"r²SCAN+rVV10": 4.6, "CCSD(T) on a cluster": 2.3, "HSE06-D3(BJ)": 4.0, "rev-vdW-DF2": 4.1, "RPBE": 0.7, "ωB97M-V": 2.5}, "spread_in_decades": 2.3}, {"celsius": 400, "log10_per_second": {"r²SCAN+rVV10": 4.2, "CCSD(T) on a cluster": 2.3, "HSE06-D3(BJ)": 3.7, "rev-vdW-DF2": 3.8, "RPBE": 1.0, "ωB97M-V": 2.4}, "spread_in_decades": 1.9}]}, {"of": "From the adsorbed complex over the saddle. The molecule can desorb instead, so this doesn't rank gases by how readily they react.", "rates": [{"celsius": 100, "log10_per_second": {"r²SCAN+rVV10": 3.8, "CCSD(T) on a cluster": 0.7, "HSE06-D3(BJ)": 2.3, "rev-vdW-DF2": 3.7, "RPBE": 0.8, "ωB97M-V": 1.2}, "spread_in_decades": 3.1}, {"celsius": 200, "log10_per_second": {"r²SCAN+rVV10": 5.6, "CCSD(T) on a cluster": 3.2, "HSE06-D3(BJ)": 4.4, "rev-vdW-DF2": 5.6, "RPBE": 3.3, "ωB97M-V": 3.6}, "spread_in_decades": 2.4}, {"celsius": 300, "log10_per_second": {"r²SCAN+rVV10": 6.8, "CCSD(T) on a cluster": 4.8, "HSE06-D3(BJ)": 5.8, "rev-vdW-DF2": 6.8, "RPBE": 4.9, "ωB97M-V": 5.1}, "spread_in_decades": 2.0}, {"celsius": 400, "log10_per_second": {"r²SCAN+rVV10": 7.7, "CCSD(T) on a cluster": 5.9, "HSE06-D3(BJ)": 6.8, "rev-vdW-DF2": 7.6, "RPBE": 6.0, "ωB97M-V": 6.2}, "spread_in_decades": 1.8}]}, {"of": "Backwards from the path's end over the saddle. The molecule can desorb instead, so this doesn't rank gases by how readily they react.", "rates": [{"celsius": 100, "log10_per_second": {"r²SCAN+rVV10": 5.6, "CCSD(T) on a cluster": 3.2, "HSE06-D3(BJ)": 4.7, "rev-vdW-DF2": 5.3, "RPBE": null, "ωB97M-V": 3.1}, "spread_in_decades": 2.5}, {"celsius": 200, "log10_per_second": {"r²SCAN+rVV10": 7.1, "CCSD(T) on a cluster": 5.2, "HSE06-D3(BJ)": 6.4, "rev-vdW-DF2": 6.8, "RPBE": null, "ωB97M-V": 5.1}, "spread_in_decades": 2.0}, {"celsius": 300, "log10_per_second": {"r²SCAN+rVV10": 8.0, "CCSD(T) on a cluster": 6.4, "HSE06-D3(BJ)": 7.4, "rev-vdW-DF2": 7.8, "RPBE": null, "ωB97M-V": 6.4}, "spread_in_decades": 1.6}, {"celsius": 400, "log10_per_second": {"r²SCAN+rVV10": 8.7, "CCSD(T) on a cluster": 7.3, "HSE06-D3(BJ)": 8.2, "rev-vdW-DF2": 8.5, "RPBE": null, "ωB97M-V": 7.3}, "spread_in_decades": 1.4}]}]}, "states": {"about": "All of these are r²SCAN+rVV10's, unless a key names another method. An atom's number is its place in the cell, and a bonded neighbour is any atom within about 1.3 times the sum of the covalent radii, which at a saddle can be a mere contact. Energies count from the surface before the step, with any arriving gas far away. An imaginary wavenumber is from DFT's curvature along a direction that the optimiser's model gave, so its size is a lower limit. Stiff vibrations are the harmonic ones above 1300 cm⁻¹, of the atoms around the reacting bonds alone. A slab's gap and edges are those of the whole thin slab at its k-points, surface states and underside included, so they aren't the material's own. Where a molecule has no bound empty level, its LUMO is a state of its box. The dipole is the whole cell's, and is positive where its positive end is on top.", "in_order": [{"state": "the surface before the step", "is": "a minimum", "lengths_Å": {"H109–C114": 2.23, "O105–H109": 0.97, "Al112–C114": 1.97}, "stiff_vibrations_per_cm": [1479, 2952, 2997, 3738], "bonded_neighbours_Å": {"O105": "H109 0.97, Si82 1.62", "H109": "O105 0.97", "Al112": "O98 1.75, O104 2.01, C121 1.96, C114 1.97", "C114": "H118 1.10, H119 1.10, C113 1.54, Al112 1.97"}, "bader_charges_e": {"O105": -1.47, "H109": 0.63, "Al112": 2.46, "C114": -0.67}, "gap_eV": {"r²SCAN+rVV10": 4.29, "HSE06-D3(BJ)": 5.12}, "band_edges_from_the_vacuum_eV": {"r²SCAN+rVV10": {"highest_filled": -5.91, "lowest_empty": -1.62}, "HSE06-D3(BJ)": {"highest_filled": -6.53, "lowest_empty": -1.41}}, "dipole_e_Å": -0.13}, {"state": "the arriving gas", "is": "a molecule of NH₃", "lengths_Å": {"N127–H128": 1.01}, "stiff_vibrations_per_cm": [1670, 1671, 3475, 3592, 3594], "bonded_neighbours_Å": {"N127": "H130 1.01, H128 1.01, H129 1.01", "H128": "N127 1.01"}, "bader_charges_e": {"N127": -1.05, "H128": 0.35}, "homo_lumo_gap_eV": {"r²SCAN+rVV10": 6.23, "HSE06-D3(BJ)": 6.76}}, {"state": "the adsorbed complex", "is": "a minimum off the path, the lowest that was found with the gas whole, which may lie at another site", "energy_eV": -1.04, "lengths_Å": {"N127–H128": 1.02, "N127–Al112": 2.01, "H128–Al112": 2.53}, "bonded_neighbours_Å": {"Al112": "O98 1.75, C121 1.97, C114 1.98, N127 2.01", "N127": "H129 1.01, H130 1.02, H128 1.02, Al112 2.01", "H128": "N127 1.02"}, "bader_charges_e": {"Al112": 2.45, "N127": -1.26, "H128": 0.46, "sum over the atoms from the gas": 0.02}, "gap_eV": {"r²SCAN+rVV10": 4.21, "HSE06-D3(BJ)": 4.94}, "dipole_e_Å": 0.23, "other_bonds_since_the_reactants": "O104–Al112 parted"}, {"state": "the path's start", "is": "a minimum", "energy_eV": -1.0, "lengths_Å": {"Al112–N127": 2.0, "H128–O105": 2.01, "H109–C114": 3.56, "N127–H128": 1.03, "O105–H109": 0.96, "Al112–C114": 1.97}, "other_bonds_since_the_reactants": "O104–Al112 parted"}, {"state": "the saddle", "is": "a saddle", "energy_eV": -0.29, "lengths_Å": {"Al112–N127": 1.96, "H128–O105": 1.8, "H109–C114": 1.36, "N127–H128": 1.04, "O105–H109": 1.28, "Al112–C114": 2.09}, "angles_deg": {"H128–N127–Al112": 103, "C114–Al112–N127": 108, "N127–H128–O105": 140, "H109–O105–H128": 86, "O105–H109–C114": 167, "Al112–C114–H109": 71}, "imaginary_wavenumber_per_cm": 976, "bonded_neighbours_Å": {"O105": "Si82 1.58", "H109": "C114 1.36", "Al112": "O98 1.71, C121 1.95, C114 2.09, N127 1.96", "C114": "H119 1.10, H118 1.10, H109 1.36, C113 1.54, Al112 2.09", "N127": "H130 1.01, H129 1.02, H128 1.04, Al112 1.96", "H128": "N127 1.04"}, "bader_charges_e": {"O105": -1.53, "H109": 0.44, "Al112": 2.48, "C114": -0.62, "N127": -1.32, "H128": 0.5}, "gap_eV": {"r²SCAN+rVV10": 4.97, "HSE06-D3(BJ)": 5.68}, "dipole_e_Å": 0.55, "other_bonds_since_the_reactants": "O104–Al112 parted"}, {"state": "the path's end", "is": "a minimum", "energy_eV": -0.87, "lengths_Å": {"Al112–N127": 1.8, "H128–O105": 1.0, "H109–C114": 1.09, "N127–H128": 1.75, "O105–H109": 2.67, "Al112–C114": 2.94}, "bonded_neighbours_Å": {"O105": "H128 1.00, Si82 1.59", "H109": "C114 1.09", "Al112": "O98 1.70, N127 1.80, C121 1.94", "C114": "H119 1.09, H109 1.09, H118 1.10, C113 1.52", "N127": "H130 1.01, H129 1.01, Al112 1.80", "H128": "O105 1.00"}, "bader_charges_e": {"O105": -1.52, "H109": -0.01, "Al112": 2.46, "C114": 0.04, "N127": -1.56, "H128": 0.64}, "gap_eV": {"r²SCAN+rVV10": 5.15, "HSE06-D3(BJ)": 5.93}, "dipole_e_Å": 0.4, "other_bonds_since_the_reactants": "O104–Al112 parted"}, {"state": "the surface after the step", "is": "a minimum", "lengths_Å": {"Al112–N127": 1.79, "H128–O105": 0.99, "N127–H128": 1.8}, "stiff_vibrations_per_cm": [1575, 3191, 3517, 3606], "bonded_neighbours_Å": {"O105": "H128 0.99, Si82 1.60", "Al112": "O98 1.69, N127 1.79, C121 1.94", "N127": "H130 1.01, H129 1.01, Al112 1.79", "H128": "O105 0.99"}, "bader_charges_e": {"O105": -1.51, "Al112": 2.45, "N127": -1.57, "H128": 0.64}, "gap_eV": {"r²SCAN+rVV10": 5.33, "HSE06-D3(BJ)": 6.11}, "band_edges_from_the_vacuum_eV": {"r²SCAN+rVV10": {"highest_filled": -6.6, "lowest_empty": -1.26}, "HSE06-D3(BJ)": {"highest_filled": -7.28, "lowest_empty": -1.17}}, "dipole_e_Å": 0.38, "other_bonds_since_the_reactants": "O104–Al112 parted"}, {"state": "the leaving gas", "is": "a molecule of C₂H₆", "lengths_Å": {"H109–C114": 1.09}, "stiff_vibrations_per_cm": [1407, 1503, 1504, 3032, 3093, 3095], "bonded_neighbours_Å": {"H109": "C114 1.09", "C114": "H109 1.09, H118 1.09, H119 1.09, C113 1.52"}, "bader_charges_e": {"H109": -0.02, "C114": 0.06}, "homo_lumo_gap_eV": {"r²SCAN+rVV10": 8.37, "HSE06-D3(BJ)": 8.77}}]}, "structures": {"about": "Positions in Å of the reacting groups and the atoms that hold them, with the vacuum along +z. The slab is periodic in its plane, so two bonded atoms may be printed a cell apart. The minima and saddles are r²SCAN+rVV10's.", "the path's start": "Si82 3.45 2.74 12.79; O98 3.55 -1.53 13.86; O105 3.23 2.11 14.28; H109 4.02 1.82 14.74; Al112 2.88 -1.65 15.48; C113 4.76 0.36 16.64; C114 4.21 -1.07 16.82; H115 3.97 1.11 16.75; H116 5.53 0.62 17.37; H117 5.22 0.49 15.65; H118 5.05 -1.77 16.81; H119 3.79 -1.17 17.83; C121 1.80 -3.28 15.79; N127 1.56 -0.16 15.35; H128 2.00 0.70 14.99; H129 0.82 -0.36 14.68; H130 1.09 0.09 16.22", "the saddle": "Si82 3.40 2.68 12.87; O98 3.41 -1.36 13.79; O105 3.18 2.03 14.29; H109 3.95 1.26 14.96; Al112 3.40 -0.72 15.37; C113 5.85 1.85 15.48; C114 4.86 0.71 15.81; H115 5.39 2.82 15.69; H116 6.76 1.75 16.08; H117 6.12 1.84 14.43; H118 5.45 -0.22 15.67; H119 4.60 0.76 16.87; C121 3.57 -2.05 16.79; N127 1.65 0.17 15.46; H128 1.83 1.09 15.01; H129 0.95 -0.29 14.87; H130 1.23 0.32 16.37", "the path's end": "Si82 3.44 2.75 12.87; O98 3.32 -1.51 13.86; O105 3.35 2.26 14.38; H109 4.42 1.11 16.54; Al112 3.05 -1.05 15.47; C113 6.35 1.67 15.73; C114 5.34 0.63 16.20; H115 6.58 2.38 16.52; H116 7.29 1.19 15.43; H117 5.96 2.24 14.88; H118 5.13 -0.04 15.36; H119 5.74 0.02 17.01; C121 3.65 -2.24 16.89; N127 1.88 0.31 15.61; H128 2.74 1.57 14.77; H129 1.08 0.38 14.99; H130 1.60 0.66 16.52"}, "run_times": ["search for the lowest product with the learned potential PET-MAD and D3(BJ), 2 runs (130 to 134 atoms): 430 to 508 s each on 16 vCPUs (AMD EPYC, Intel Xeon).", "first guesses at the step's saddles with the learned potential PET-MAD and D3(BJ), 2 runs (130 to 134 atoms): 362 to 383 s each on 16 vCPUs (Intel Xeon).", "relaxations with a learned potential, and not DFT, 3 runs (122 to 130 atoms): 47 to 62 s each on one shared H100.", "checks of the proposed structures with the learned potential PET-MAD and D3(BJ), 3 runs (130 to 134 atoms): 45 to 541 s each on 8 vCPUs (AMD EPYC).", "r²SCAN+rVV10 relaxation in our DFT code, with the learned potential PET-MAD choosing the steps, 16 runs (112 to 130 atoms): 32 to 317 s each on 16 vCPUs (AMD EPYC, AMD EPYC 9755, Intel Xeon).", "r²SCAN+rVV10 single point in our DFT code, with a search for lower electronic states, 19 runs (112 to 130 atoms): 43 to 175 s each on 16 vCPUs (AMD EPYC, Intel Xeon).", "r²SCAN+rVV10 relaxation of a molecule in our DFT code, with the learned potential PET-MAD choosing the steps, 4 runs (4 to 22 atoms): 14 to 64 s each on 8 vCPUs (AMD EPYC, Intel Xeon).", "r²SCAN+rVV10 single point of a molecule in our DFT code, with a search for lower electronic states, 4 runs (4 to 22 atoms): 18 to 126 s each on 8 vCPUs (AMD EPYC, Intel Xeon).", "search for the step's paths with the learned potential PET-MAD and D3(BJ) (130 atoms): 4,769 s on 16 vCPUs (AMD EPYC).", "searches for saddles and their ends with a learned potential, and not DFT, 3 runs (130 atoms): 16 to 501 s each on one shared H100.", "turning groups about their bonds, with no energies: 3 s on 4 vCPUs (AMD EPYC).", "r²SCAN+rVV10 search for saddles and their ends in our DFT code, with the learned potential PET-MAD choosing the steps (130 atoms): 1,742 s on 16 vCPUs (AMD EPYC 9755).", "rev-vdW-DF2 single point in our DFT code, with a search for lower electronic states, 2 runs (122 to 126 atoms): 49 to 93 s each on 16 vCPUs (AMD EPYC, Intel Xeon).", "RPBE single point in our DFT code, with a search for lower electronic states, 2 runs (122 to 126 atoms): 25 to 40 s each on 16 vCPUs (AMD EPYC, Intel Xeon).", "HSE06-D3(BJ) single point in our DFT code, with a search for lower electronic states (122 atoms): 227 s on 16 vCPUs (AMD EPYC).", "ωB97M-V single point in our DFT code, with a search for lower electronic states (122 atoms): 802 s on 16 vCPUs (AMD EPYC).", "rev-vdW-DF2 single point of a molecule in our DFT code, with a search for lower electronic states, 2 runs (4 to 8 atoms): 10 to 12 s each on 8 vCPUs (AMD EPYC).", "RPBE single point of a molecule in our DFT code, with a search for lower electronic states, 2 runs (4 to 8 atoms): 6 to 7 s each on 8 vCPUs (AMD EPYC).", "HSE06-D3(BJ) single point of a molecule in our DFT code, with a search for lower electronic states, 2 runs (4 to 8 atoms): 11 to 20 s each on 8 vCPUs (AMD EPYC).", "ωB97M-V single point of a molecule in our DFT code, with a search for lower electronic states, 2 runs (4 to 8 atoms): 31 to 33 s each on 8 vCPUs (AMD EPYC).", "HSE06-D3(BJ) single point in our DFT code, with a search for lower electronic states (126 atoms): 14 s on one H200.", "ωB97M-V single point in our DFT code, with a search for lower electronic states (126 atoms): 25 s on one H200.", "rev-vdW-DF2 single points on 4 structures in our DFT code, with a search for lower electronic states (130 atoms): 158 s on 16 vCPUs (AMD EPYC).", "RPBE single points on 4 structures in our DFT code, with a search for lower electronic states (130 atoms): 121 s on 16 vCPUs (AMD EPYC).", "HSE06-D3(BJ) single points on 4 structures in our DFT code, with a search for lower electronic states (130 atoms): 720 s on 16 vCPUs (AMD EPYC).", "ωB97M-V single points on 4 structures in our DFT code, with a search for lower electronic states (130 atoms): 1,764 s on 16 vCPUs (AMD EPYC).", "r²SCAN+rVV10 force constants by finite differences in our DFT code, 5 runs (122 to 130 atoms): 653 to 2,547 s each on 16 vCPUs (AMD EPYC, Intel Xeon).", "r²SCAN+rVV10 force constants by finite differences in our DFT code, 2 runs (4 to 8 atoms): 44 to 101 s each on 8 vCPUs (AMD EPYC, Intel Xeon).", "single points of a molecule or a capped cluster in HSE06-D3(BJ), ωB97M-V, r²SCAN+rVV10, in a triple-zeta basis, in our DFT code, 7 runs (4 to 30 atoms): 3 to 31 s each on 8 vCPUs (AMD EPYC, Intel Xeon).", "CCSD(T) of a molecule or a capped cluster in a triple-zeta basis, with MP2 in a quadruple-zeta one, in our DFT code, 2 runs (22 to 26 atoms): 104 to 202 s each on 16 vCPUs (AMD EPYC).", "CCSD(T) of a molecule or a capped cluster in a triple-zeta basis, with MP2 in a quadruple-zeta one, in our DFT code, 2 runs (4 to 8 atoms): 6 to 8 s each on 8 vCPUs (AMD EPYC).", "CCSD(T) of a molecule or a capped cluster in a triple-zeta basis, with MP2 in a quadruple-zeta one, in our DFT code, 3 runs (30 atoms): 335 to 534 s each on 32 vCPUs (Intel Xeon)."]}